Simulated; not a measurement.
{"series": "XPS lines: Nb in place of the oxide's cation at the interface, for monoclinic HfO₂ between electrodes, by the electrode", "what_changes": "the electrode. The atom with the hole differs too, as each member says", "about": "These values are gathered from the members' own records, and the series may have further members that aren't given here. A pair of members is compared in the methods that have both. The methods disagree on it if two put it in opposite orders, each by more than any stated margin, and it's otherwise too close to tell if one is within that margin. Signs are counted likewise. A percentage is null where the mean size is within the margin. Agreement between methods doesn't show that they're right.", "quantities": [{"quantity": "the added atom's Nb 3d binding energy from the Fermi level, less that of gaseous NbF₅ from the vacuum, in eV", "methods_and_checks": ["XPS binding energies by ΔSCF in VASP 6.6.1, with plane waves to 420 eV and PAW potentials, in the meta-GGA r²SCAN, the meta-GGA LAK and the GGA PBEsol, each self-consistent. A binding energy is the total energy with one core electron taken from one atom, less the ground state's, with the atoms held. The valence electrons relax about the hole. The hole is spherical and has no spin, and the other core electrons are frozen, so there are no multiplets, spin–orbit splittings, satellites or widths. The structures were relaxed beforehand in our DFT code's r²SCAN. The runs have the one k-point (¼, ¼, 0), 0.2 eV of Gaussian smearing and no spin. The electron goes to the Fermi level, so the cell stays neutral. The hole's periodic images are removed by this study's own model of a Gaussian charge between grounded plates, with the oxide's calculated optical permittivity. The metal's electrons screen the hole, partly on its own atom, whose gain is counted in the bands within about 1 eV of the Fermi level. Holes are made only in the metal and within about 5.5 Å of it, since in so small a cell a further one and its images can pull the oxide's conduction band down to the Fermi level. The defect has the lowest form that a search found near its site, from starts that were built by rule or proposed by learned potentials. It's named as it was built, and its bonds show what it became. Only a few of the added and near atoms have a hole. Most near ones were picked for a bond to an added atom or for the largest change of their potential in our DFT code, so they aren't typical. The Fermi level sets its charge. Its own images are removed by that model too, with the static permittivity and a charge that is fitted to the far atoms' levels. Each binding energy is calculated as a difference from the same line in a gas. A shift uses no measured value. Against measurements, this study's HSE06 values (r²SCAN's at metals) were off on average by 0.32 eV (28.4%) in 55 shifts of atoms at interfaces or defects (with the right sign in 50 of the 51 of 0.3 eV or more), 0.33 eV (12.1%) in 16 shifts between layers (with the right sign in 16 of the 16 of 0.3 eV or more) and 0.42 eV (42% of a typical shift of 1 eV) in 38 lines counted from another element's or from a metal's Fermi level. Our marks are 25% with nine right signs in ten for each of the first two groups, and 0.5 eV for the third. By those, the first misses. Without GeO₂'s values, whose miss led us to change Ge's PAW file, the first group was 0.29 eV (26.6%) off, and the first misses. 49 more measured values have no calculated one. A measured peak's assignment to a bonding is itself often inferred, and some were measured on another shell, as Ga's and Ge's 3d. As a test of the frozen core, HSE06's shifts between gas molecules were set against all-electron ΔSCF in PySCF: Nb 3d wasn't tested. Each value is one atom's, in one small model, and atoms of one bonding differ by a few tenths of an eV in a glass. The core is frozen but for the hole."], "members": [{"member": "TiN(001) with 3.7 more O per nm², on the oxide's (010) face: Nb in place of Hf (built at Hf131), 2.9 Å into the monoclinic HfO₂(010) from the electrode's outer plane at interface 1: Nb297, added, with bonds to six O", "note": "In r²SCAN, LAK and PBEsol the hole on Nb297 with the defect takes much of an electron from the metal, so its line is a well-screened state's, up to about 1 eV under the poorly screened one.", "r²SCAN": -11.22, "LAK": -11.23, "PBEsol": -10.95}, {"member": "Ti₃AlC(001), on the oxide's (001) face: Nb in place of Hf (built at Hf114), 2.2 Å into the monoclinic HfO₂(001) from the electrode's outer plane at interface 1: Nb277, added, with bonds to four O and one Al", "note": "In r²SCAN, LAK and PBEsol the hole on Nb277 with the defect takes much of an electron from the metal, so its line is a well-screened state's, up to about 1 eV under the poorly screened one.", "r²SCAN": -13.01, "LAK": -13.07, "PBEsol": -12.52}], "agreement": {"margin": 0.1, "all methods": {"on_each_member's_sign": {"agree": 2, "disagree": 0}, "on_each_pair's_order": {"agree": 1, "disagree": 0}}, "LAK against r²SCAN": {"on_each_member's_sign": {"agree": 2, "disagree": 0}, "on_each_pair's_order": {"agree": 1, "disagree": 0}, "mean_difference": -0.035, "mean_absolute_difference_as_percent_of_the_mean_size": 0.3, "mean_absolute_difference_in_changes_between_members_as_percent_of_their_mean_size": 2.8}, "PBEsol against r²SCAN": {"on_each_member's_sign": {"agree": 2, "disagree": 0}, "on_each_pair's_order": {"agree": 1, "disagree": 0}, "mean_difference": 0.38, "mean_absolute_difference_as_percent_of_the_mean_size": 3.1, "mean_absolute_difference_in_changes_between_members_as_percent_of_their_mean_size": 12.3}}}, {"quantity": "the change that the defect makes in an atom's O 1s binding energy, in eV", "methods_and_checks": ["XPS binding energies by ΔSCF in VASP 6.6.1, with plane waves to 420 eV and PAW potentials, in the meta-GGA r²SCAN, the meta-GGA LAK and the GGA PBEsol, each self-consistent. A binding energy is the total energy with one core electron taken from one atom, less the ground state's, with the atoms held. The valence electrons relax about the hole. The hole is spherical and has no spin, and the other core electrons are frozen, so there are no multiplets, spin–orbit splittings, satellites or widths. The structures were relaxed beforehand in our DFT code's r²SCAN. The runs have the one k-point (¼, ¼, 0), 0.2 eV of Gaussian smearing and no spin. The electron goes to the Fermi level, so the cell stays neutral. The hole's periodic images are removed by this study's own model of a Gaussian charge between grounded plates, with the oxide's calculated optical permittivity. The metal's electrons screen the hole, partly on its own atom, whose gain is counted in the bands within about 1 eV of the Fermi level. Holes are made only in the metal and within about 5.5 Å of it, since in so small a cell a further one and its images can pull the oxide's conduction band down to the Fermi level. The defect has the lowest form that a search found near its site, from starts that were built by rule or proposed by learned potentials. It's named as it was built, and its bonds show what it became. Only a few of the added and near atoms have a hole. Most near ones were picked for a bond to an added atom or for the largest change of their potential in our DFT code, so they aren't typical. The Fermi level sets its charge. Its own images are removed by that model too, with the static permittivity and a charge that is fitted to the far atoms' levels. Each binding energy is calculated as a difference from the same line in a gas, and put on an absolute scale by the measured O 1s at 539.9 eV in H₂O (as given in Huang, J. Chem. Theory Comput., 20, 7990, 2024). A shift uses no measured value. Against measurements, this study's HSE06 values (r²SCAN's at metals) were off on average by 0.32 eV (28.4%) in 55 shifts of atoms at interfaces or defects (with the right sign in 50 of the 51 of 0.3 eV or more), 0.33 eV (12.1%) in 16 shifts between layers (with the right sign in 16 of the 16 of 0.3 eV or more) and 0.42 eV (42% of a typical shift of 1 eV) in 38 lines counted from another element's or from a metal's Fermi level. Our marks are 25% with nine right signs in ten for each of the first two groups, and 0.5 eV for the third. By those, the first misses. Without GeO₂'s values, whose miss led us to change Ge's PAW file, the first group was 0.29 eV (26.6%) off, and the first misses. 49 more measured values have no calculated one. A measured peak's assignment to a bonding is itself often inferred, and some were measured on another shell, as Ga's and Ge's 3d. Of the shifts in the first two groups, O's 12 were 0.50 eV (32.1%) off. As a test of the frozen core, HSE06's shifts between gas molecules were set against all-electron ΔSCF in PySCF: O 1s was, on average over 15 shifts, 0.02 eV (1%) off. Each value is one atom's, in one small model, and atoms of one bonding differ by a few tenths of an eV in a glass. The core is frozen but for the hole."], "members": [{"member": "TiN(001) with 3.7 more O per nm², on the oxide's (010) face: Nb in place of Hf (built at Hf131), 2.9 Å into the monoclinic HfO₂(010) from the electrode's outer plane at interface 1: O121, bonded to the added Nb, with bonds to one Nb and one Ti", "r²SCAN": 0.47, "LAK": 0.49, "PBEsol": 0.45}, {"member": "TiN(001) with 3.7 more O per nm², on the oxide's (010) face: Nb in place of Hf (built at Hf131), 2.9 Å into the monoclinic HfO₂(010) from the electrode's outer plane at interface 1: O139, bonded to the added Nb, with bonds to two Hf and one Nb", "r²SCAN": -0.01, "LAK": -0.05, "PBEsol": 0.0}, {"member": "Ti₃AlC(001), on the oxide's (001) face: Nb in place of Hf (built at Hf114), 2.2 Å into the monoclinic HfO₂(001) from the electrode's outer plane at interface 1: O123, 3.4 Å from the defect's centre, with bonds to three Hf", "r²SCAN": -0.81, "LAK": -0.81, "PBEsol": -0.77}], "agreement": {"margin": 0.1, "all methods": {"on_each_member's_sign": {"agree": 2, "disagree": 0, "too_close_to_tell": 1}, "on_each_pair's_order": {"agree": 3, "disagree": 0}}, "LAK against r²SCAN": {"on_each_member's_sign": {"agree": 2, "disagree": 0, "too_close_to_tell": 1}, "on_each_pair's_order": {"agree": 3, "disagree": 0}, "mean_difference": -0.00667, "mean_absolute_difference_as_percent_of_the_mean_size": 4.7, "mean_absolute_difference_in_changes_between_members_as_percent_of_their_mean_size": 4.7}, "PBEsol against r²SCAN": {"on_each_member's_sign": {"agree": 2, "disagree": 0, "too_close_to_tell": 1}, "on_each_pair's_order": {"agree": 3, "disagree": 0}, "mean_difference": 0.01, "mean_absolute_difference_as_percent_of_the_mean_size": 5.4, "mean_absolute_difference_in_changes_between_members_as_percent_of_their_mean_size": 4.7}}}]}